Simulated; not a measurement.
{"formula": "Ag2CuIn", "space_group": "I-4m2", "property": "Bader charges", "method": {"name": "r²SCAN, with Bader's analysis of the density", "program": "our DFT code", "known_error": "In our tests on over 100 crystals, our DFT code's and VASP's mean charges of an element differed by 0.01 e in the median, and by about 0.3 e at most, in perchlorates, where our DFT code's match a calculation with all the electrons."}, "notes": ["A Bader charge is not an oxidation state: in a salt it's usually smaller, and in an alloy it also counts how the atoms share the space.", "Our own script averages the atoms' charges, and gives any maximum of the density on a bond between two like atoms of a non-metal or metalloid to those atoms.", "Electrons between the atoms, as in an electride, count as an atom's unless the density has a maximum there."], "values": {"mean_charges_e": {"Ag": -0.2, "Cu": -0.02, "In": 0.41}, "mean_basin_volumes_Å3": {"Ag": 17.8, "Cu": 14.2, "In": 17.8}}, "structure": {"cell": {"a": 4.154, "c": 7.827}, "sites": [["Ag", "2a", 0, 0, 0], ["Ag", "2c", 0, 0.5, 0.25], ["Cu", "2b", 0, 0, 0.5], ["In", "2d", 0, 0.5, 0.75]], "relaxed_in": "r²SCAN", "starting_structure": "a calculated one from the Alexandria database"}, "ground_state": {"method": "r²SCAN", "program": "our DFT code", "energy_above_hull_meV_per_atom": 73, "magnetic_order": "none"}, "notes_on_the_results": {"notes": ["The remaining notes are on the crystal's structure and ground state.", "The crystal's relaxation began in space group Imm2 with 4 atoms in the primitive cell, and ended within 0.03 Å of the higher symmetry of space group I-4m2."]}, "run_times": {"this_property": ["Our DFT code, r²SCAN single point with Bader charges (4 atoms, 3,456 k-points): 31 s on 4 vCPUs (Intel Xeon)."]}}